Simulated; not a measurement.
{"formula": "TaW", "space_group": "C2/m", "property": "relaxed structure and formation energy", "method": {"name": "r²SCAN", "program": "dft", "known_error": "On alloys and other crystals with few anions or none in our tests, it missed measured formation enthalpies by 0.05 eV per atom and volumes by 1.5% on average. Its competing phases and elements may have used one too. Put on one zero, their energies agreed within 0.13 meV per atom in nine of ten, but about one magnetic run in fifty ended in another state."}, "notes": ["A learned potential took the relaxation's first steps, and DFT finished it. No distortion of lower symmetry was looked for, except any that an order of spins or orbitals brings, so the crystal may be unstable against one.", "The values with spin–orbit coupling rest on a further run, with no atom moved. All the others leave it out.", "The hull is built from a list of measured and predicted phases of these elements, in the same method. Most of those were relaxed by a learned potential and then loosely by DFT, which in a few left the potential's cell as it was.", "In our tests the cohesive energies of 22 transition metals missed by 0.4 eV per atom on average, and a compound carries its elements' errors in proportion.", "The states at the Fermi level are averaged over about 0.1 eV.", "A label such as Ta1 counts that element's sites, in the structure's order.", "The formation energy is relative to bcc Ta and bcc W."], "caution": "Some of these results are doubtful; see the notes after them.", "values": {"formation_energy_eV_per_atom": -0.075, "energy_above_hull_meV_per_atom": 32, "cohesive_energy_eV_per_atom": 8.04, "band_gap_eV": 0.0, "states_at_fermi_level_per_eV_per_atom": 0.64, "unenhanced_sommerfeld_coefficient_mJ_per_K2_per_mol_of_atoms": 1.52, "density_g_per_cm3": 17.99, "volume_Å3_per_atom": 16.84, "magnetic_order": "none", "formation_energy_with_spin_orbit_eV_per_atom": -0.072, "band_gap_with_spin_orbit_eV": 0.0, "states_at_fermi_level_with_spin_orbit_per_eV_per_atom": 0.64, "dimensions_of_bonding": 3, "is_polar": false, "nearest_neighbours_Å": {"W–W": 2.75, "Ta–W": 2.76}, "neighbours": {"Ta1": "6 W (4 at 2.81 and 2 at 3.25 Å) and 8 Ta (4 at 2.85, 2 at 3.21 and 2 at 3.22 Å)", "Ta2": "7 W (4 at 2.76 to 2.80 and 3 at 3.15 to 3.35 Å) and 7 Ta (4 at 2.84 to 2.85 and 3 at 3.21 to 3.22 Å)", "W1": "6 Ta (4 at 2.76 and 2 at 3.25 Å) and 8 W (4 at 2.77, 2 at 3.22 and 2 at 3.23 Å)", "W2": "7 W (4 at 2.75 to 2.77 and 3 at 3.22 to 3.23 Å) and 7 Ta (4 at 2.80 to 2.81 and 3 at 3.15 to 3.35 Å)"}, "lowest_mixture_of_other_formulas": [{"formula": "Ta4W5", "space_group": "P-3m1", "share_of_atoms": 0.75, "formation_energy_eV_per_atom": -0.113, "structure_is_by_analogy": true}, {"formula": "Ta2W", "space_group": "I4/mmm", "share_of_atoms": 0.25, "formation_energy_eV_per_atom": -0.079, "structure_is_from": "Alexandria"}], "energy_above_that_mixture_meV_per_atom": 29}, "structure": {"cell": {"a": 10.225, "b": 3.216, "c": 6.505, "beta": 109.19}, "sites": [["Ta", "2a", 0, 0, 0], ["Ta", "4i", 0.3321, 0, 0.1743], ["W", "2c", 0, 0, 0.5], ["W", "4i", 0.3345, 0, 0.6604]], "relaxed_in": "r²SCAN", "before_relaxation": {"source": "a calculated one from the Alexandria database", "space_group": "C2/m", "cell": {"a": 10.278, "b": 3.224, "c": 6.533, "beta": 109.14}, "sites": [["Ta", "2a", 0, 0, 0], ["Ta", "4i", 0.3327, 0, 0.1738], ["W", "2c", 0, 0, 0.5], ["W", "4i", 0.3341, 0, 0.6609]]}}, "notes_on_the_results": {"notes": ["The crystal lies 32 meV per atom above another structure of this formula, one from OQMD in space group Imma. That structure has a formation energy of −0.107 eV per atom and 16.8 Å³ per atom, and is listed with 4 atoms in its primitive cell. On its own mesh of k-points, that structure's gap is zero in r²SCAN.", "No lower state came from starting with parallel or opposed spins."]}, "run_times": {"relaxation_and_ground_state": ["The learned potential PET-MAD, first guess at the structure, which DFT may not use (6 atoms): 9 s on 4 vCPUs (AMD EPYC).", "r²SCAN single point, 10 runs (6 atoms): from 7 s (392 k-points, light settings) to 26 s (392 k-points, spin-polarised, light settings) on 4 vCPUs (AMD EPYC), summing to 2.2 min.", "r²SCAN single point, 3 runs (12 atoms, spin-polarised, light settings): from 11 s (225 k-points) to 15 s (216 k-points) on 16 vCPUs (AMD EPYC), summing to 38 s.", "r²SCAN relaxation, 2 runs (6 atoms): 13 s (432 k-points, 6 steps) and 14 s (972 k-points, 5 steps) on 16 vCPUs (AMD EPYC).", "r²SCAN single point with band energies (6 atoms, 480 k-points, bands at 586 k-points): 12 s on 16 vCPUs (AMD EPYC).", "r²SCAN single point with density of states (6 atoms, 225 k-points, 1,800-point k-mesh for the density of states): 8 s on 16 vCPUs (AMD EPYC).", "r²SCAN+SOC single point with density of states (6 atoms, 225 k-points, 1,800-point k-mesh for the density of states): 25 s on 16 vCPUs (AMD EPYC).", "Together these used 39 vCPU-minutes."]}}